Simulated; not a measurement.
{"formula": "ScCoIn", "space_group": "Cmcm", "property": "optical response and colour of a metal", "method": {"name": "r²SCAN", "program": "dft", "known_error": "In our tests on 21 metals, its reflectance near 633 nm missed the measured one by 4 percentage points in the median, but by 19 to 28 in copper, TiN and AuAl₂, and in an earlier test by 38 in VN."}, "notes": ["The spectrum is that of independent particles, without local fields or spin–orbit coupling. The free electrons' damping isn't calculated, but taken as 0.1 eV. The transitions between bands are smeared by 0.1 eV, and their lifetimes, which would smooth peaks and dips, are left out.", "A reflectance is a flat surface's at normal incidence, and the colour is that of its mirror reflection in daylight. They and ε are means over polarisations. The film is free-standing and has that mean ε, and the sunlight is AM1.5G. The sphere is far smaller than the wavelength, and a value for a range is a mean over photon energy. The dip is the lowest clear local minimum from 390 to 750 nm, and its place is only rough.", "These are the figures of the magnetic order that is given, and can change much with that order. The plasma energy and colour can be far off if the moments are false.", "The lowest plasmon is taken as the first energy at which ε₁ rises through zero with an ε₂ under 2, or under 5 if that zero is sharp. The strongest peak of energy loss can lie far higher. Over 8 eV ε₁ often grazes zero, so the plasmon can be many eV wide, and another zero could have counted. Its energy hasn't been tested against measurement.", "The remaining notes are on the crystal's structure and ground state.", "r²SCAN puts the magnetic metals Cr, Fe and Co too low in energy beside many of their compounds, so one that has been made can seem unstable, most of all where that element is among its competing phases.", "r²SCAN can give a metal moments that are too large, or that the real one lacks, and can choose the wrong order."], "values": {"unscreened_plasma_energy_of_free_electrons_eV": 3.68, "least_unscreened_plasma_energy_over_polarisations_eV": 3.41, "polarisation_of_plasmon_and_onset": "along c", "lowest_plasmon_eV": 13.1, "interband_onset_eV": null, "reflectance_percent": {"450 nm": 47, "550 nm": 47, "633 nm": 44, "650 nm": 44}, "permittivity_at_633_nm": {"ε1": 5.7, "ε2": 15}, "dip_in_reflectance": {"wavelength_nm": 630, "reflectance_percent": 44}, "interband_ε2": {"0.5 eV": 42, "0.75 eV": 32, "1 eV": 26, "1.25 eV": 19, "1.5 eV": 16, "2 eV": 15, "3 eV": 16, "5 eV": 10}, "colour_CIELAB": {"L*": 73, "a*": -1, "b*": -1, "C*": 2}, "sunlight_absorbed_by_an_opaque_piece_percent": 49, "daylight_through_a_10_nm_film_percent": 27, "width_of_hyperbolic_range_eV": 0.0, "absorption_of_a_small_sphere_in_water_um2_per_um3": {"400 to 700 nm": 13, "700 to 1350 nm": 7.1}, "mean_interband_ε2_from_800_to_2500_nm": 26}, "structure": {"cell": {"a": 4.412, "b": 10.916, "c": 4.471}, "sites": [["Sc", "4c", 0, 0.1119, 0.25], ["Co", "4c", 0, 0.7582, 0.25], ["In", "4c", 0, 0.3946, 0.25]], "relaxed_in": "r²SCAN", "starting_structure": "a calculated one from the Alexandria database"}, "ground_state": {"method": "r²SCAN", "program": "dft", "energy_above_hull_meV_per_atom": 35, "magnetic_order": "ferromagnetic"}, "notes_on_the_results": {"notes": ["The free electrons' plasma energy is 3.68 eV (3.6 along a, 3.4 along b and 3.9 along c). The plasmon is given for light polarised along c, where the crystal conducts best. That polarisation's ε₁ first rises through zero at 1.34 eV, but with an ε₂ of 16 that is too damped to count as a plasmon. The lowest zero that is sharp, or has little loss, is the plasmon at 13.10 eV.", "For light polarised along c, the ε₂ of the transitions between bands is already over 1 at 0.3 eV, the lowest energy that is looked at, so no onset is given. A clear window, in which it stays under 1 just above the plasmon, is looked for only where the plasmon lies under 5 eV.", "At 633 nm, depending on the polarisation, it reflects 42% along a, 45% along b and 45% along c, a contrast of 3 points.", "The absorption of a small sphere of it in water has no strong, clear peak between 0.5 and 5 eV, but rises to 54 μm² per μm³ by 5 eV. The sphere's plasmon needs ε₁ near −3.5 and a small ε₂.", "From 3.03 eV to 4.62 eV, ε₁ is negative for one polarisation and positive for another, and that is the widest of several such stretches. But to count as hyperbolic it has to be larger in size than ε₂ in both, and no such range is 0.05 eV wide. Within that stretch it comes nearest at 4.08 eV, where ε is 2.2 + 10i along a, −3.2 + 12i along b and −0.01 + 12i along c."]}, "run_times": {"this_property": ["r²SCAN single point with independent-particle optics (6 atoms, 864 k-points, 432-point k-mesh for the optics, 97 bands, k·p interpolation between the k-points, spin-polarised): 3.2 min on 4 vCPUs (Intel Xeon)."]}}